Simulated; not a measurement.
{"fragment": "Ti(CH3CH(CH3)O)(NH2)", "formula": "TiC3H9NO", "face": "TiN(100)", "about": "Part of a network of reactions for the thermal atomic layer deposition of TiN on itself. The slab was cut from the crystal at rev-vdW-DF2's lattice (a = 4.230 Å), and is 6.4 Å thick, with its lowest 50% of atoms held and N and Ti outermost. In rev-vdW-DF2 it had the lowest surface energy of 6 endings with the film's own formula, of 6 low-index faces that aren't polar, each in its smallest cell. In rev-vdW-DF2's tests of this slab with Cl, CO and an adatom, a finer k-mesh than the energies' moved an energy of adsorption by up to 0.03 eV (1.4%), a wider cell (where the site was the same) by 0.010 eV (0.5%), and more held layers by 0.12 eV (6.2%), where the percentages are of those energies' mean size. Its low work function can bring the program's warning of density in the vacuum, but 7.5 Å more vacuum moved the energies of NH₃, NH₂ and Br by under 0.001 eV (0.1% of their binding). Vibrations are taken on a rigid slab, so by the reduced mass the stretch of a bond to one of its N, other than H's, can be a quarter or more too low.", "method": "Plane-wave PAW DFT. rev-vdW-DF2 made the structures and vibrations, from starts that learned potentials proposed, and r²SCAN+rVV10, optB88-vdW and RPBE are single points on those structures. optB88-vdW is close kin to rev-vdW-DF2, so their agreement shows little, and RPBE has no dispersion, so it binds large fragments too weakly. A star marks what is adsorbed. Each fragment is alone in its cell on a clean face, where a film that grows is crowded and rough. Energies are electronic, with no zero-point energy unless they say so. The slab is Ti48N48, with its lowest 48 atoms held, in a cell of 1.07 nm² by 25 Å, with a dipole correction. Its k-mesh is 2×2 shifted for structures and 3×3 for energies, which are extrapolated from a Gaussian smearing of 0.2 eV. Each energy had a search for lower electronic states. rev-vdW-DF2's also tested for a magnet, and the other methods have spin only where it found one. Free molecules and solids were relaxed in rev-vdW-DF2 too, in cells and meshes of their own, and each method has one cutoff for them and the slab. Atoms count as bonded within 1.22 times the sum of their covalent radii plus 0.1 Å, and hollows of different stacking aren't told apart. Wavenumbers are with the slab held still, so by the reduced mass the stretch of a bond to one of its atoms is too low, by up to about half where that atom is much the lighter.", "search": "The learned potential PET-MAD relaxed 112 starts, which were made by docking it at random sites. It then tried 96 changes to the lowest. Another learned potential relaxed 144 more starts. DFT relaxed 4 of the proposed structures.", "known_errors": ["Against 9 binding energies of H, O and small molecules on Ru, Rh and Ir, derived from measurements, the mean absolute error was 0.33 eV (29% of the mean size) in rev-vdW-DF2, 0.49 (43%) in r²SCAN+rVV10, 0.33 (29%) in optB88-vdW and 0.29 (25%) in RPBE. In rev-vdW-DF2, all of them were too strong. RPBE's error is mostly that of NH₃ and two alkanes, which it binds too weakly or not at all. In rev-vdW-DF2, 7 differences between them of over 0.2 eV (0.61 on average) were 25% off, and 100% had the right sign. So rev-vdW-DF2 missed our pass mark (0.2 eV and 25%, with differences under 50% off and 85% right in sign). Trends between faces are barely tested. No measured case had a halogen, a precursor or a large ligand, or was on Mo or a compound.", "In all 26 whole reactions that were checked against tabulated enthalpies (of metal halides, carbonyls and RuO₄), all four methods put the way from the gaseous precursor to the film too far uphill, by a mean 1.6 to 1.9 eV a molecule (47% to 57% of the mean size). Their spread doesn't show this error, and how it's shared among the steps is unknown.", "A random 75 early fragments were searched again, about three times as hard and from another seed. In rev-vdW-DF2 that found a state over 0.1 eV lower (3% of a mean formation energy) in 6 of them, by at most 0.8 eV. The larger ones among them had had about 50 to 65 starts on PET-MAD, where later ones have 112."], "formation_energy_eV": {"reaction": "Ti(solid) + 3 CH4(g) + H2O(g) + NH3(g) → Ti(CH3CH(CH3)O)(NH2)* + 4 H2(g)", "rev-vdW-DF2": -0.56, "r²SCAN+rVV10": -0.61, "optB88-vdW": -0.88, "RPBE": 1.35, "range": "2.23 eV, 262% of their mean size (0.32 eV without RPBE)", "signs": "differ, but only by RPBE's"}, "in_rev-vdW-DF2": {"bonded": "Ti to 1 N and 4 Ti; O to 1 Ti; N to 1 Ti", "bonds_to_the_slab_Å": {"Ti1–N(s)": [1.87], "Ti1–Ti(s)": [2.88, 2.92, 2.93, 2.96], "O12–Ti(s)": [2.21], "N13–Ti(s)": [2.26]}, "own_bonds_Å": {"C2–C6": 1.52, "C6–C8": 1.52, "Ti1–O12": 1.91, "C6–O12": 1.42, "Ti1–N13": 2.03}, "bader_charge_e": -0.06, "bader_charges_e": {"Ti1": 1.26, "C2": 0.01, "C6": 0.54, "C8": 0.03, "O12": -1.2, "N13": -1.3}, "work_function_eV": {"clean": 3.17, "with_it": 2.81}, "d_band_centre_of_the_bonded_atoms_when_clean_eV": 0.79, "largest_move_of_a_slab_atom_Å": 0.15, "wavenumbers_cm-1": "33 61 72 99 133 145 154 185 223 268 277 324 356 410 420 475 518 559 578 598 830 890 911 961 1107 1116 1145 1294 1303 1335 1354 1420 1426 1438 1449 1451 2832 2922 2931 2992 2997 3006 3011 3346 3437", "structure_Å": "Ti1 0.00 0.00 1.85; C2 0.65 2.41 4.29; H3 0.86 3.22 5.00; H4 0.05 1.64 4.81; H5 1.61 1.96 3.98; C6 -0.10 2.93 3.07; H7 0.52 3.70 2.57; C8 -1.45 3.54 3.44; H9 -1.31 4.37 4.15; H10 -1.94 3.95 2.54; H11 -2.10 2.79 3.89; O12 -0.29 1.87 2.14; N13 0.43 -1.95 2.22; H14 1.34 -2.22 2.62; H15 -0.29 -2.55 2.63; Ti(s) -0.40 2.13 -0.05; Ti(s) 2.20 0.40 -0.09; Ti(s) -2.13 -0.47 -0.09; Ti(s) 0.47 -2.20 -0.03; N(s) 0.03 -0.03 -0.02"}, "run_times": ["a search for a fragment's poses with the learned potential PET-MAD (111 atoms): 1,111 s on 16 vCPUs (AMD EPYC).", "relaxations with a learned potential, and not DFT (111 atoms): 32 s on one shared H100.", "rev-vdW-DF2 relaxation of a slab, 5 runs (96 to 111 atoms): 72 to 385 s each on 16 vCPUs (AMD EPYC, Intel Xeon).", "rev-vdW-DF2 single point on a slab, with a search for lower electronic states, 3 runs (96 to 111 atoms): 53 to 658 s each on 16 vCPUs (AMD EPYC, Intel Xeon).", "r²SCAN+rVV10 single point on a slab, with a search for lower electronic states, 2 runs (96 to 111 atoms): 141 to 289 s each on 16 vCPUs (AMD EPYC).", "optB88-vdW single point on a slab, with a search for lower electronic states, 2 runs (96 to 111 atoms): 53 to 161 s each on 16 vCPUs (AMD EPYC).", "RPBE single point on a slab, with a search for lower electronic states, 2 runs (96 to 111 atoms): 125 to 207 s each on 16 vCPUs (AMD EPYC, Intel Xeon).", "rev-vdW-DF2 force constants of an adsorbate by finite differences in the DFT code, 3 runs (111 atoms): 533 to 1,040 s each on 16 vCPUs (AMD EPYC, Intel Xeon)."]}